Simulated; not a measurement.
{"formula": "TaNi5Zn2", "space_group": "I4/mmm", "property": "electric field gradients and quadrupole couplings", "method": {"name": "r²SCAN", "program": "our DFT code", "known_error": "In our tests on 74 crystals, 83 quadrupole couplings of various elements lay typically 10% from the measured ones, and within 25% four times in five, though small ones can be far off."}, "notes": ["The gradients are for atoms at rest. Vzz is the tensor's principal value of largest size. A coupling is the size of eQVzz/h, for the isotope's tabulated quadrupole moment Q (Stone, IAEA, INDC(NDS)-0833, 2021). A site's number counts its element's sites in the structure's order.", "Spin–orbit coupling is left out, which can move the gradients at and beside Ta. In our tests it moved some heavy elements' by next to nothing, and Bi's in Bi₂Se₃ by over half."], "caution": "Some of these results are doubtful; see the notes after them.", "values": {"sites": {"Ta": {"Vzz_1e21_V_per_m2": -1.69, "asymmetry": 0.0, "isotope": "181Ta", "quadrupole_coupling_size_MHz": 130, "highest_NQR_line_MHz": 27.8}, "Ni1": {"Vzz_1e21_V_per_m2": -5.08, "asymmetry": 0.0, "isotope": "61Ni", "quadrupole_coupling_size_MHz": 19.9, "highest_NQR_line_MHz": 9.94}, "Ni2": {"Vzz_1e21_V_per_m2": -2.19, "asymmetry": 0.58, "isotope": "61Ni", "quadrupole_coupling_size_MHz": 8.56, "highest_NQR_line_MHz": 4.51}, "Zn": {"Vzz_1e21_V_per_m2": -1.93, "asymmetry": 0.0, "Vzz_axis": "along c", "isotope": "67Zn", "quadrupole_coupling_size_MHz": 5.7, "highest_NQR_line_MHz": 1.71}}}, "structure": {"cell": {"a": 3.665, "c": 14.05}, "sites": [["Ta", "2a", 0, 0, 0], ["Ni", "2b", 0, 0, 0.5], ["Ni", "8g", 0, 0.5, 0.126], ["Zn", "4e", 0, 0, 0.253]], "relaxed_in": "r²SCAN", "starting_structure": "a calculated one from the Alexandria database"}, "ground_state": {"method": "r²SCAN", "program": "our DFT code", "energy_above_hull_meV_per_atom": 0, "magnetic_order": "none"}, "notes_on_the_results": {"notes": ["The gradient at Ni1 and Ni2 is less sure than the known error says. In our repeats of gradients over 0.3 × 10²¹ V/m² that passed our other checks, our DFT code's and VASP's sizes differed by over a quarter at 17 of 48 sites of Ni and 12 of 44 of Ir, against 4% of all others.", "At Ta, Ni1 and Ni2, a coarser mesh of k-points may change the gradient by up to a quarter, or by 0.04 × 10²¹ V/m² where it is small."]}, "run_times": {"this_property": ["Our DFT code, r²SCAN single point with electric field gradients (8 atoms, 4,096 k-points): 18 s on 16 vCPUs (AMD EPYC).", "Our DFT code, r²SCAN single point with electric field gradients (8 atoms, 1,944 k-points): 26 s on 4 vCPUs (AMD EPYC).", "Together these used 6.5 vCPU-minutes."]}}